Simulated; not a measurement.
{"title": "Later ligand exchange, on amorphous InGaZnO₄ with 6.9 OH per nm²: first Ta(NMe₂)₅ binds at O–H and loses NMe₂ as HNMe₂; and in this step the grafted group loses NMe₂ as HNMe₂ to another O–H", "sort": "later ligand exchange", "process": "Steps of this sort occur in a precursor's half-cycle of atomic layer deposition. These molecules and this surface are one of many combinations that were calculated for comparison, and need not be a working process.", "equation": "O–H* + O–Ta(NMe₂)₄* → (O)₂Ta(NMe₂)₃* + HNMe₂", "notation": "A star marks what is bound to the surface. The atoms before a grafted atom count the surface's hydrogens that its ligands have taken, and it may be bonded to more. NMe₂ is dimethylamido.", "surface": "amorphous InGaZnO₄ with 6.9 OH per nm², carrying the product of O–H* + Ta(NMe₂)₅ → O–Ta(NMe₂)₄* + HNMe₂. Its Ta atom is bonded to two O of the face's own", "molecules": ["Ta(NMe₂)₅, pentakis(dimethylamido)tantalum (PDMAT)", "HNMe₂, dimethylamine"], "series": [{"series": "on several surfaces: first Ta(NMe₂)₅ binds at X–H and loses NMe₂ as HNMe₂; and in this step the grafted group loses NMe₂ as HNMe₂ to another X–H", "what_changes": "the surface", "here": "amorphous InGaZnO₄ with 6.9 OH per nm²"}, {"series": "on amorphous InGaZnO₄ with 6.9 OH per nm²: first TaL₅ binds at O–H and loses L as HL; and in this step the grafted group loses L as HL to another O–H", "what_changes": "the ligand L", "here": "NMe₂"}, {"series": "on amorphous InGaZnO₄ with 6.9 OH per nm²: Ta(NMe₂)₅ loses one NMe₂ after another, the first as it arrives from the gas", "what_changes": "the number of ligands already lost", "here": 1}], "method": {"slab": "The slab was cut from a glass that the learned potential PET-MAD-S 1.6 quenched from the melt, and that r²SCAN+rVV10 relaxed to zero stress. Its lower part is held, and carries three split water molecules. That potential placed the water, and annealed the slab, and r²SCAN+rVV10 then chose among several forms. This is one patch of 1.2 nm² of one glass, whose sites differ from each other and from other patches'. For this record DFT relaxed all but the 49 held atoms of the slab's 141 (Ga₁₂In₁₂TaZn₁₂C₈H₃₇N₄O₅₅), in a periodic cell of 10.83 by 10.76 Å at 88° (1.16 nm²) that is 30 Å high.", "dft": "Plane-wave PAW DFT in our DFT code, with a cutoff of 540 eV (around which the plane waves fade out), the Γ point alone, Gaussian smearing of 0.01 eV and a dipole correction. Each gas is one molecule in a box, at the same cutoff. Structures were converged on r²SCAN+rVV10's own forces, to 0.03 eV/Å unless a doubt says otherwise, by our optimiser, in which a learned potential only chooses the next point. Each energy is then a single point with a search for lower electronic states, magnetic ones included. The values in HSE06-D3(BJ), rev-vdW-DF2, RPBE and ωB97M-V are such single points on r²SCAN+rVV10's structures, and not those methods' own minima or saddles. RPBE has no dispersion term, so can put a state that dispersion binds, as it does a large adsorbed molecule, far too high. The values on a finer k-mesh are single points on the same structures. VASP 6.6.1 repeated r²SCAN+rVV10's single points, with its own PAW datasets and a cutoff of 600 eV.", "search": "Paths were searched with the potential PET-MAD (PET-MAD-S 1.6, learned from r²SCAN without spin), with D3(BJ) added. From 39 choices of reacting atoms it relaxed 208 poses with the bonds half made, tried to climb from 32 of them to saddles, and drove the bonds from 20 other starts, and found 32 paths, repeats included. The choices were of these sorts: at an OH bonded to one Ga and one In, with that group's own hydrogen; at an OH bonded to two Zn, with that group's own hydrogen; at an OH bonded to one Ga and one In, with the proton of a neighbour, an OH bonded to two Zn; at an OH bonded to two Zn, with the proton of a neighbour, an OH bonded to one Ga and one In; at an O atom bonded to three Ga, with the proton of a neighbour, an OH bonded to one Ga and one In; at an O atom bonded to two Ga and one Zn, with the proton of a neighbour, an OH bonded to two Zn; at an O atom bonded to one Ga, one In and one Zn, with the proton of a neighbour, an OH bonded to two Zn; with the proton of an OH bonded to one Ga and one In, the Ta keeping the bonds that it has; and 2 more. A second learned potential made 192 further searches for saddles. 7 of the lowest paths were then tried in DFT. The record gives one that runs downhill from the gas if there is one, and otherwise the lowest, preferring those without side reactions. Each saddle has a negative curvature in DFT, and was followed down on both sides. A lower path, or another reaction altogether, may exist.", "zero_point_terms": "They are harmonic, from the vibrations of 20 atoms at and around the reacting bonds, with all the others held. Each is for r²SCAN+rVV10's own states, and needn't suit a method whose value is between others."}, "known_errors": ["This sort of step missed our check against measurements. Against 4 measured apparent activation energies, of silanes with silica's OH and of water with Al–CH₃, with zero-point terms added, r²SCAN+rVV10 was off by 0.27 eV on average (31% of their mean size), and too low in 2. On the same structures the error was 0.26 eV (30%) in HSE06-D3(BJ), 0.28 eV (33%) in rev-vdW-DF2, 0.48 eV (56%) in RPBE. Of 5 differences over 0.3 eV between those cases, r²SCAN+rVV10 had the right sign in 3, and was off by 0.45 eV (55%) on average. One reference was measured in supercritical CO₂, and one is our slope through two measured rates. No barrier of a metal precursor, or on a nitride, was checked. As a rough test of energies, one molecule's ligand exchanges in r²SCAN+rVV10 released this share of a whole cycle's measured heat, which includes the film's condensation: 72% for Al₂O₃.", "In 97 random steps of this kind, searched with one potential, a second search with twice the tries found a path more than 0.1 eV lower, or one with no barrier, in 16, where barriers averaged 0.9 eV. Three slower ones hadn't ended, and neither search can find a mechanism that wasn't among its routes.", "On our structures, mostly of non-metals, VASP's single points repeated 133 of r²SCAN+rVV10's barriers to 0.008 eV on average (1% of their mean size), and 159 reaction energies to 0.012 eV (1%). A finer k-mesh moved such values by under 0.01 eV on average (under 1%), and by 0.17 eV at most.", "Energies are electronic ones, extrapolated to no smearing, with no zero-point, thermal or entropy terms and no spin–orbit coupling. They hold for this slab and coverage, and the slab's size wasn't varied for this case."], "doubts": ["Some of these results are doubtful; see the notes after them."], "reacting_bonds": {"site_and_mechanism": "with the proton of an OH bonded to one Ga, the Ta keeping the bonds that it has", "bonds_to_form": ["H101–N107"], "bonds_to_break": ["O66–H101"], "bonds_free_to_break_or_stay": ["Ga81–N107", "Ta105–N107"]}, "outcome": "One saddle was found on the path. The path's largest rise is from the surface before the step to the products apart.", "values": [{"quantity": "barrier", "definition": "The energy of the saddle less that of the surface before the step. The path itself starts 0.94 eV above the latter, and no barrier between those two was calculated.", "eV": {"r²SCAN+rVV10": 0.96, "HSE06-D3(BJ)": 1.04, "rev-vdW-DF2": 0.96, "RPBE": 1.19, "ωB97M-V": 1.15, "r²SCAN+rVV10 on a finer k-mesh": 0.97, "r²SCAN+rVV10 in VASP": 0.95}, "agreement": "The slab's 4 methods with dispersion span 0.19 eV, or 20% of r²SCAN+rVV10's value.", "zero_point_term_to_add_eV": {"r²SCAN+rVV10": -0.06}}, {"quantity": "reverse barrier", "definition": "The energy of the saddle less that of the path's end.", "eV": {"r²SCAN+rVV10": 0.35, "HSE06-D3(BJ)": 0.36, "rev-vdW-DF2": 0.37, "RPBE": 0.42, "ωB97M-V": 0.42, "r²SCAN+rVV10 on a finer k-mesh": 0.35, "r²SCAN+rVV10 in VASP": 0.35}, "agreement": "The slab's 4 methods with dispersion span 0.07 eV, or 20% of r²SCAN+rVV10's value.", "zero_point_term_to_add_eV": {"r²SCAN+rVV10": -0.12}}, {"quantity": "largest rise", "definition": "Each method's own largest rise from one state to a later one, between the reactants and the products, among the states that it calculated. In r²SCAN+rVV10 it's from the surface before the step to the products apart.", "eV": {"r²SCAN+rVV10": 1.59, "HSE06-D3(BJ)": 1.48, "rev-vdW-DF2": 1.45, "RPBE": 1.19, "ωB97M-V": 1.74, "r²SCAN+rVV10 on a finer k-mesh": 1.6, "r²SCAN+rVV10 in VASP": 1.62}, "agreement": "The slab's 4 methods with dispersion span 0.29 eV, or 18% of r²SCAN+rVV10's value.", "zero_point_term_to_add_eV": {"r²SCAN+rVV10": -0.02}}, {"quantity": "reaction energy", "definition": "The energy of the products apart less that of the surface before the step. It's negative where the step releases energy. The surface after was relaxed from this path's end, and may not be in its lowest form.", "eV": {"r²SCAN+rVV10": 1.59, "HSE06-D3(BJ)": 1.48, "rev-vdW-DF2": 1.45, "RPBE": 0.4, "ωB97M-V": 1.74, "r²SCAN+rVV10 on a finer k-mesh": 1.6, "r²SCAN+rVV10 in VASP": 1.62}, "agreement": "The slab's 4 methods with dispersion agree on the sign, and span 0.29 eV, or 18% of r²SCAN+rVV10's value. RPBE, without dispersion, has the same sign as r²SCAN+rVV10.", "zero_point_term_to_add_eV": {"r²SCAN+rVV10": -0.02}}, {"quantity": "reaction energy before anything leaves", "definition": "The energy of the path's end less that of the surface before the step.", "eV": {"r²SCAN+rVV10": 0.61, "HSE06-D3(BJ)": 0.69, "rev-vdW-DF2": 0.59, "RPBE": 0.77, "ωB97M-V": 0.73, "r²SCAN+rVV10 on a finer k-mesh": 0.62, "r²SCAN+rVV10 in VASP": 0.6}, "agreement": "The slab's 4 methods with dispersion agree on the sign, and span 0.14 eV, or 23% of r²SCAN+rVV10's value. RPBE, without dispersion, has the same sign as r²SCAN+rVV10.", "zero_point_term_to_add_eV": {"r²SCAN+rVV10": 0.06}}, {"quantity": "desorption energy of what leaves", "definition": "The energy of the products apart less that of the path's end. It includes the surface's relaxation afterwards, and no barrier to it was searched for.", "eV": {"r²SCAN+rVV10": 0.98, "HSE06-D3(BJ)": 0.8, "rev-vdW-DF2": 0.86, "RPBE": -0.36, "ωB97M-V": 1.01, "r²SCAN+rVV10 on a finer k-mesh": 0.98, "r²SCAN+rVV10 in VASP": 1.01}, "agreement": "The slab's 4 methods with dispersion agree on the sign, and span 0.21 eV, or 21% of r²SCAN+rVV10's value. RPBE, without dispersion, has the opposite sign to r²SCAN+rVV10.", "zero_point_term_to_add_eV": {"r²SCAN+rVV10": -0.08}}], "rate_constants": {"about": "log₁₀ of rates in s⁻¹ over one saddle at one site, by harmonic transition-state theory. Each takes its method's energies, and r²SCAN+rVV10's quantum vibrations of the atoms that the zero-point terms cover, with those under 50 cm⁻¹ raised to that. The spread is that of the methods with dispersion. It isn't the whole error, since tunnelling, other paths, anharmonic motion and the other atoms' entropy are left out. None is given where a barrier is too low for the theory, or from a molecule that the method binds by under 3kT. They haven't been checked against measurements, and aren't rates of growth or etching.", "tables": [{"of": "From the surface before the step over the saddle. The products lie above this saddle, so the whole step can be far slower.", "rates": [{"celsius": 100, "log10_per_second": {"r²SCAN+rVV10": 0.1, "HSE06-D3(BJ)": -1.0, "rev-vdW-DF2": 0.1, "RPBE": -3.0, "ωB97M-V": -2.5}, "spread_in_decades": 2.6}, {"celsius": 200, "log10_per_second": {"r²SCAN+rVV10": 2.6, "HSE06-D3(BJ)": 1.7, "rev-vdW-DF2": 2.6, "RPBE": 0.2, "ωB97M-V": 0.6}, "spread_in_decades": 2.0}, {"celsius": 300, "log10_per_second": {"r²SCAN+rVV10": 4.2, "HSE06-D3(BJ)": 3.5, "rev-vdW-DF2": 4.3, "RPBE": 2.2, "ωB97M-V": 2.6}, "spread_in_decades": 1.7}, {"celsius": 400, "log10_per_second": {"r²SCAN+rVV10": 5.4, "HSE06-D3(BJ)": 4.8, "rev-vdW-DF2": 5.4, "RPBE": 3.7, "ωB97M-V": 4.0}, "spread_in_decades": 1.4}]}, {"of": "Backwards from the path's end over the saddle. The molecule can desorb instead, so this doesn't rank gases by how readily they react.", "rates": [{"celsius": 100, "log10_per_second": {"r²SCAN+rVV10": 9.2, "HSE06-D3(BJ)": 9.2, "rev-vdW-DF2": 9.0, "RPBE": null, "ωB97M-V": 8.3}, "spread_in_decades": 0.9}, {"celsius": 200, "log10_per_second": {"r²SCAN+rVV10": 9.9, "HSE06-D3(BJ)": 9.9, "rev-vdW-DF2": 9.8, "RPBE": null, "ωB97M-V": 9.2}, "spread_in_decades": 0.7}, {"celsius": 300, "log10_per_second": {"r²SCAN+rVV10": 10.4, "HSE06-D3(BJ)": 10.4, "rev-vdW-DF2": 10.2, "RPBE": null, "ωB97M-V": 9.8}, "spread_in_decades": 0.6}, {"celsius": 400, "log10_per_second": {"r²SCAN+rVV10": 10.7, "HSE06-D3(BJ)": 10.7, "rev-vdW-DF2": 10.6, "RPBE": null, "ωB97M-V": 10.2}, "spread_in_decades": 0.5}]}]}, "states": {"about": "All of these are r²SCAN+rVV10's, unless a key names another method. An atom's number is its place in the cell, and a bonded neighbour is any atom within about 1.3 times the sum of the covalent radii, which at a saddle can be a mere contact. Energies count from the surface before the step, with any arriving gas far away. An imaginary wavenumber is from DFT's curvature along a direction that the optimiser's model gave, so its size is a lower limit. A slab's gap and edges are those of the whole thin slab at its k-points, surface states and underside included, so they aren't the material's own. Where a molecule has no bound empty level, its LUMO is a state of its box. The dipole is the whole cell's, and is positive where its positive end is on top.", "in_order": [{"state": "the surface before the step", "is": "a minimum", "energy_eV": 0.0, "lengths_Å": {"H101–N107": 3.88, "O66–H101": 0.97, "Ga81–N107": 1.94, "Ta105–N107": 2.59}, "bonded_neighbours_Å": {"O66": "H101 0.97, Ga81 1.84", "Ga81": "O66 1.84, O67 1.85, O79 1.89, N107 1.94", "H101": "O66 0.97", "Ta105": "O69 1.98, O82 2.09, N134 2.01, N116 2.01, N125 2.02, N107 2.59", "N107": "C106 1.47, C108 1.48, Ga81 1.94, Ta105 2.59"}, "bader_charges_e": {"O66": -1.25, "Ga81": 1.89, "H101": 0.57, "Ta105": 2.79, "N107": -1.2}, "gap_eV": {"r²SCAN+rVV10": 1.32, "HSE06-D3(BJ)": 2.2}, "band_edges_from_the_vacuum_eV": {"r²SCAN+rVV10": {"highest_filled": -4.78, "lowest_empty": -3.46}, "HSE06-D3(BJ)": {"highest_filled": -5.36, "lowest_empty": -3.16}}, "dipole_e_Å": -0.02}, {"state": "the path's start", "is": "a minimum", "energy_eV": 0.94, "lengths_Å": {"H101–N107": 1.82, "O66–H101": 1.0, "Ga81–N107": 3.67, "Ta105–N107": 2.17}, "other_bonds_since_the_reactants": "O66–Ga70 and O69–Ga81 formed"}, {"state": "the saddle", "is": "a saddle", "energy_eV": 0.96, "lengths_Å": {"H101–N107": 1.5, "O66–H101": 1.09, "Ga81–N107": 3.51, "Ta105–N107": 2.24}, "angles_deg": {"O66–H101–N107": 176, "Ga81–N107–H101": 29, "Ta105–N107–H101": 104}, "imaginary_wavenumber_per_cm": 102, "bonded_neighbours_Å": {"O66": "H101 1.09, Ga81 1.83, Ga70 2.08", "Ga81": "O67 1.80, O66 1.83, O79 1.86, O69 1.92", "H101": "O66 1.09", "Ta105": "N125 2.01, N116 2.01, N134 2.03, N107 2.24, O82 2.02, O69 2.22", "N107": "C106 1.46, C108 1.47, Ta105 2.24"}, "bader_charges_e": {"O66": -1.26, "Ga81": 1.9, "H101": 0.58, "Ta105": 2.78, "N107": -1.21}, "gap_eV": {"r²SCAN+rVV10": 1.42, "HSE06-D3(BJ)": 2.32}, "dipole_e_Å": 0.11, "other_bonds_since_the_reactants": "O66–Ga70 and O69–Ga81 formed"}, {"state": "the path's end", "is": "a minimum", "energy_eV": 0.61, "lengths_Å": {"H101–N107": 1.05, "O66–H101": 1.74, "Ga81–N107": 3.6, "Ta105–N107": 2.45}, "bonded_neighbours_Å": {"O66": "Ga81 1.79, Ga70 1.93", "Ga81": "O66 1.79, O67 1.81, O79 1.87, O69 1.98", "H101": "N107 1.05", "Ta105": "N134 1.99, N125 2.01, N116 2.02, N107 2.45, O82 1.99, O69 2.15", "N107": "H101 1.05, C108 1.47, C106 1.48, Ta105 2.45"}, "bader_charges_e": {"O66": -1.26, "Ga81": 1.88, "H101": 0.46, "Ta105": 2.77, "N107": -1.15}, "gap_eV": {"r²SCAN+rVV10": 1.95, "HSE06-D3(BJ)": 2.94}, "dipole_e_Å": 0.42, "other_bonds_since_the_reactants": "Ga57–O79, O66–Ga70 and O69–Ga81 formed"}, {"state": "the surface after the step", "is": "a minimum", "bonded_neighbours_Å": {"O66": "Ga81 1.77, Ga70 1.82", "Ga81": "O66 1.77, O67 1.82, O79 1.84, O69 2.02", "Ta105": "N134 1.94, N125 1.99, N116 2.01, O82 1.99, O69 2.02"}, "bader_charges_e": {"O66": -1.26, "Ga81": 1.91, "Ta105": 2.74}, "gap_eV": {"r²SCAN+rVV10": 1.94, "HSE06-D3(BJ)": 2.88}, "band_edges_from_the_vacuum_eV": {"r²SCAN+rVV10": {"highest_filled": -4.93, "lowest_empty": -3.0}, "HSE06-D3(BJ)": {"highest_filled": -5.55, "lowest_empty": -2.67}}, "dipole_e_Å": 0.34, "other_bonds_since_the_reactants": "Ga57–O79, O66–Ga70 and O69–Ga81 formed, and Ga70–O79 parted"}, {"state": "the leaving gas", "is": "a molecule of C₂H₇N", "lengths_Å": {"H101–N107": 1.01}, "bonded_neighbours_Å": {"H101": "N107 1.01", "N107": "H101 1.01, C106 1.45, C108 1.45"}, "bader_charges_e": {"H101": 0.34, "N107": -1.03}, "homo_lumo_gap_eV": {"r²SCAN+rVV10": 5.15, "HSE06-D3(BJ)": 5.61}}]}, "structures": {"about": "Positions in Å of the reacting groups and the atoms that hold them, with the vacuum along +z. The slab is periodic in its plane, so two bonded atoms may be printed a cell apart. The minima and saddles are r²SCAN+rVV10's.", "the path's start": "O66 7.74 4.66 16.90; O67 8.18 7.96 16.01; O69 10.24 6.55 16.99; Ga70 8.38 3.51 15.10; O79 9.30 5.22 14.89; Ga81 8.51 6.21 16.27; O82 11.53 4.31 17.10; H101 8.28 4.45 17.72; Ta105 11.09 5.40 18.75; C106 9.36 2.64 18.55; N107 9.45 4.01 19.05; C108 8.66 4.05 20.28; H109 8.32 2.38 18.28; H110 9.96 2.51 17.66; H111 9.67 1.91 19.31; H112 8.65 5.05 20.71; H113 9.08 3.37 21.03; H114 7.63 3.73 20.09; N116 10.02 6.72 19.82; N125 12.28 4.42 20.04; N134 12.63 6.73 18.55", "the saddle": "O66 7.83 4.61 16.84; O67 8.17 7.95 16.01; O69 10.23 6.56 16.99; Ga70 8.38 3.53 15.15; O79 9.33 5.25 14.84; Ga81 8.51 6.20 16.22; O82 11.53 4.33 17.08; H101 8.44 4.42 17.72; Ta105 11.06 5.42 18.71; C106 9.30 2.63 18.58; N107 9.30 4.06 18.89; C108 8.40 4.22 20.04; H109 8.30 2.29 18.26; H110 9.99 2.41 17.77; H111 9.57 2.03 19.46; H112 8.19 5.27 20.23; H113 8.85 3.79 20.95; H114 7.45 3.70 19.87; N116 10.03 6.74 19.82; N125 12.20 4.34 19.96; N134 12.63 6.71 18.57", "the path's end": "O66 7.81 4.60 16.73; O67 8.17 7.95 16.06; O69 10.25 6.58 17.01; Ga70 8.34 3.55 15.21; O79 9.37 5.35 14.78; Ga81 8.49 6.17 16.20; O82 11.56 4.38 17.07; H101 8.67 4.39 18.24; Ta105 11.21 5.56 18.64; C106 9.38 2.60 18.68; N107 9.32 4.05 18.98; C108 8.65 4.20 20.29; H109 8.37 2.20 18.57; H110 9.91 2.44 17.75; H111 9.88 2.07 19.49; H112 8.34 5.23 20.43; H113 9.34 3.93 21.08; H114 7.77 3.55 20.35; N116 10.11 6.79 19.80; N125 12.33 4.41 19.86; N134 12.72 6.85 18.55"}, "notes_on_the_results": {"doubts": ["The path's start lies 0.94 eV above the surface before the step. No path up to it was converged, so a higher saddle may lie there."]}, "run_times": ["search for the lowest product with the learned potential PET-MAD and D3(BJ), 2 runs (141 to 151 atoms): 581 to 914 s each on 16 vCPUs (AMD EPYC, Intel Xeon).", "first guesses at the step's saddles with the learned potential PET-MAD and D3(BJ), 2 runs (141 to 151 atoms): 1,041 to 1,181 s each on 16 vCPUs (AMD EPYC, Intel Xeon).", "relaxations with a learned potential, and not DFT, 2 runs (131 to 141 atoms): 34 to 64 s each on one shared H100.", "checks of the proposed structures with the learned potential PET-MAD and D3(BJ), 3 runs (141 to 151 atoms): 75 to 259 s each on 8 vCPUs (AMD EPYC, Intel Xeon).", "r²SCAN+rVV10 relaxation in our DFT code, with the learned potential PET-MAD choosing the steps, 11 runs (105 to 141 atoms): 70 to 546 s each on 16 vCPUs (AMD EPYC, Intel Xeon).", "r²SCAN+rVV10 single point in our DFT code, with a search for lower electronic states, 16 runs (105 to 141 atoms): 77 to 676 s each on 16 vCPUs (AMD EPYC, AMD EPYC 9755, Intel Xeon).", "r²SCAN+rVV10 relaxation of a molecule in our DFT code, with the learned potential PET-MAD choosing the steps (46 atoms): 52 s on 16 vCPUs (AMD EPYC).", "r²SCAN+rVV10 single point of a molecule in our DFT code, with a search for lower electronic states (46 atoms): 48 s on 16 vCPUs (AMD EPYC).", "search for the step's paths with the learned potential PET-MAD and D3(BJ) (141 atoms): 6,789 s on 16 vCPUs (Intel Xeon).", "searches for saddles and their ends with a learned potential, and not DFT, 3 runs (141 atoms): 23 to 488 s each on one shared H100.", "r²SCAN+rVV10 search for saddles and their ends in our DFT code, with the learned potential PET-MAD choosing the steps (141 atoms): 3,706 s on 16 vCPUs (Intel Xeon).", "r²SCAN+rVV10 relaxation of a molecule in our DFT code, with the learned potential PET-MAD choosing the steps, 2 runs (10 atoms): 17 to 54 s each on 8 vCPUs (AMD EPYC, Intel Xeon).", "r²SCAN+rVV10 single point of a molecule in our DFT code, with a search for lower electronic states, 3 runs (10 atoms): 19 to 39 s each on 8 vCPUs (AMD EPYC, Intel Xeon).", "rev-vdW-DF2 single point of a molecule in our DFT code, with a search for lower electronic states (10 atoms): 17 s on 8 vCPUs (AMD EPYC).", "RPBE single point of a molecule in our DFT code, with a search for lower electronic states (10 atoms): 12 s on 8 vCPUs (AMD EPYC).", "HSE06-D3(BJ) single point of a molecule in our DFT code, with a search for lower electronic states (10 atoms): 20 s on 8 vCPUs (AMD EPYC).", "ωB97M-V single point of a molecule in our DFT code, with a search for lower electronic states (10 atoms): 58 s on 8 vCPUs (AMD EPYC).", "rev-vdW-DF2 single point in our DFT code, with a search for lower electronic states (141 atoms): 108 s on 16 vCPUs (Intel Xeon).", "RPBE single point in our DFT code, with a search for lower electronic states (141 atoms): 87 s on 16 vCPUs (Intel Xeon).", "HSE06-D3(BJ) single point in our DFT code, with a search for lower electronic states (141 atoms): 29 s on one H100.", "ωB97M-V single point in our DFT code, with a search for lower electronic states (141 atoms): 34 s on one H100.", "rev-vdW-DF2 single points on 3 structures in our DFT code, with a search for lower electronic states (141 atoms): 207 s on 16 vCPUs (Intel Xeon).", "RPBE single points on 3 structures in our DFT code, with a search for lower electronic states (141 atoms): 117 s on 16 vCPUs (AMD EPYC).", "HSE06-D3(BJ) single points on 3 structures in our DFT code, with a search for lower electronic states (141 atoms): 83 s on one H100.", "ωB97M-V single points on 3 structures in our DFT code, with a search for lower electronic states (141 atoms): 98 s on one H100.", "r²SCAN+rVV10 single points on 3 structures in our DFT code, with a search for lower electronic states (141 atoms): 795 s on 16 vCPUs (AMD EPYC).", "r²SCAN+rVV10 force constants by finite differences in our DFT code, 4 runs (131 to 141 atoms): 749 to 3,473 s each on 16 vCPUs (AMD EPYC, Intel Xeon).", "r²SCAN+rVV10 force constants by finite differences in our DFT code (10 atoms): 155 s on 8 vCPUs (AMD EPYC)."]}